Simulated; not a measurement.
{"material": "amorphous SiO₂/largely crystalline HfO₂ with an oxide layer of 75% Ba and 25% Sr", "family": "dipole layers between amorphous silica and largely crystalline hafnia", "design": {"dopant": "Sr", "codopant": "Ba", "share": 75}, "added_cations_1e14_per_cm2": {"Ba": 5.44, "Sr": 1.81}, "method": "Learned potentials made this structure. NEP89 quenched the two films, and PET-MAD relaxed them, and then, with every mass set to 25 u, melted the middle of the stack at 5000 K, held it at 3200 K for 4.5 ps, cooled it to 1400 K in 9 ps and then to 100 K, and relaxed it. r²SCAN at 500 eV (PAW, Γ point, dipole correction) then relaxed it for up to 12 steps, towards 0.12 eV/Å. Atoms tagged 0 stayed where the potentials put them, and those tagged 2 moved as one body. The undoped stacks' and crystalline oxides' values were calculated beforehand in the DFT code, with the same PAW files. A threshold shift is the vacuum step of a blank, which is the same stack with a layer of HfO₂, less this stack's.", "check_against_measurements": "This method missed its check: for six elements, differences between mean shifts were 0.32 V off, where 0.25 was allowed and predicting no change gives 0.44. That supports a large change's direction, and not its size. The other quantities are unchecked. No measured shift was compared for Ba. Measured with Sr alone, in other stacks: the most negative of five caps of unknown dose (Kirsch et al., Applied Physics Letters, 2008), whose shifts were 0.25 to 0.6 V in size (Sivasubramani et al., VLSI Symposium 2007).", "limits": "There is no silicon channel, gate metal or fixed charge, and the layer was put at the interface by hand. The potentials have no explicit long-range electrostatics. PET-MAD's energies favour large dipoles more than r²SCAN's do, so it probably exaggerates differences between layers. The slab's free faces can set its gap. The melt's height is fixed by an assumed volume for each oxide, which the added thickness mostly repeats.", "note": "This is one small glass. Its step scatters from glass to glass by 0.6 to 1.2 V, depending on the layer, so only the mean of many is a prediction. A state's shares are as the DFT code divides it among the atoms, and another division would give other shares.", "zero_of_the_shifts": "The blank only adds HfO₂ to HfO₂, which should shift nothing, yet its vacuum step lies 0.26 ± 0.05 V from that of the stack with no layer, for an unknown cause. So the zero of these shifts is unsure by about that much, and those from the blank were mostly more negative than the measured ones.", "threshold_shift_of_all_cells_V": {"mean": -1.369, "standard_error": 0.078, "cells": 128, "mean_from_the_stack_with_no_layer": -1.104}, "r2SCAN": {"vacuum_step_hafnia_less_silica_eV": -0.312, "slab_gap_eV": 3.727, "highest_filled_state_shares": {"O": 0.94, "Si": 0.0, "Hf": 0.03, "Ba": 0.03, "Sr": 0.0}, "lowest_empty_state_shares": {"O": 0.41, "Si": 0.0, "Hf": 0.58, "Ba": 0.0, "Sr": 0.0}, "threshold_shift_V": -1.311, "largest_force_left_eV_per_angstrom": 0.12, "dopants": {"Ba": {"effective_coordination_number": 5.27, "oxygen_bond_angstrom": 2.683, "share_of_its_oxygens_on_Si": 0.5, "share_of_its_oxygens_on_Hf": 0.65}, "Sr": {"effective_coordination_number": 4.21, "oxygen_bond_angstrom": 2.518, "share_of_its_oxygens_on_Si": 0.27, "share_of_its_oxygens_on_Hf": 0.73}}, "Si_O_Si_bridges": 43, "oxygens_on_one_Si": 10, "O_O_bonds": 0}, "structure_from_the_learned_potentials": {"cell_angstrom": [10.5, 10.5, 29.0], "elements": "O Si O Si O O O Si Si Si Si O O O O O O O Si O O O O O O O O Si Si O O O Si Si Si Si O O O O O Si O Si Si O O Si O O O Si Si Si O O Si O O O O O O O O O O Si Si O O Si O O O O Hf O Hf O Hf O O O O O O O Hf O O O O Hf O Hf Hf Hf Hf Hf O O O O O O O O Hf Hf O O O O O O O O Hf Hf O O Hf O Hf O O Hf O Hf O Hf O O Hf O Hf O Hf Hf O Hf O O Ba O O O O Sr Ba O Ba O O Ba Sr O Ba Ba", "tags": "1110001101110111100011001101110100101100111100011110000000010000010000011221121111111212211212212211222212111121112221121222222221121121221211221111111111111111", "positions_angstrom": [[8.544, 4.72, 11.798], [4.767, 4.255, 12.707], [6.151, 2.334, 9.718], [8.991, 2.382, 6.139], [5.299, 9.043, 7.038], [9.316, 6.219, 5.053], [8.281, 1.672, 12.372], [5.038, 1.782, 10.877], [4.609, 7.704, 7.621], [2.13, 5.064, 11.039], [1.714, 0.322, 15.95], [3.492, 1.892, 10.289], [9.418, 9.768, 7.4], [10.007, 2.875, 10.636], [7.132, 5.646, 9.736], [2.436, 6.605, 10.613], [4.227, 5.387, 9.355], [3.86, 3.095, 7.926], [1.38, 1.75, 6.498], [6.755, 5.609, 5.045], [3.279, 4.624, 12.109], [4.532, 7.902, 9.192], [10.026, 8.776, 5.052], [5.055, 3.831, 5.786], [5.954, 5.102, 12.032], [8.443, 1.031, 9.777], [8.08, 2.36, 7.493], [4.037, 6.788, 10.305], [9.834, 4.458, 10.857], [10.264, 8.725, 9.682], [10.437, 7.407, 7.251], [5.316, 0.322, 11.459], [5.292, 5.45, 5.719], [2.692, 6.386, 6.07], [2.7, 0.935, 9.221], [8.342, 5.941, 8.679], [4.744, 7.412, 11.575], [9.654, 5.351, 9.479], [0.071, 2.704, 6.411], [8.96, 0.892, 5.434], [2.043, 4.177, 9.651], [9.226, 1.516, 11.143], [0.641, 5.001, 11.687], [0.672, 9.586, 10.802], [9.948, 10.167, 5.902], [8.339, 5.241, 7.238], [8.464, 3.611, 5.22], [7.345, 1.654, 8.796], [10.239, 0.278, 11.37], [1.151, 8.743, 12.05], [5.081, 2.722, 12.222], [4.161, 2.634, 6.404], [5.199, 0.071, 7.553], [8.218, 5.172, 5.619], [0.951, 0.298, 5.9], [2.693, 2.35, 5.732], [10.4, 7.28, 5.62], [2.547, 5.174, 7.163], [3.906, 0.121, 8.531], [1.893, 10.299, 10.012], [8.208, 7.57, 8.519], [5.4, 6.366, 7.086], [3.919, 6.022, 5.036], [6.625, 0.3, 8.261], [1.715, 1.569, 8.061], [2.023, 1.511, 14.939], [4.995, 1.237, 6.427], [9.597, 8.398, 8.25], [3.162, 4.442, 8.491], [3.12, 7.67, 6.964], [1.366, 6.71, 5.218], [7.291, 5.711, 11.399], [4.43, 7.574, 15.593], [1.733, 9.703, 23.96], [1.734, 6.205, 23.964], [2.83, 3.298, 19.147], [4.398, 4.612, 19.62], [1.732, 2.703, 23.961], [8.256, 7.222, 16.605], [8.113, 6.775, 18.817], [4.942, 0.904, 19.647], [2.812, 5.922, 19.835], [4.692, 0.576, 17.766], [5.697, 6.2, 20.278], [5.092, 4.74, 17.8], [4.138, 4.456, 21.951], [8.332, 8.838, 15.354], [9.388, 4.461, 21.95], [2.884, 7.954, 23.536], [2.853, 10.301, 19.829], [9.674, 0.758, 18.437], [9.392, 7.953, 21.951], [0.011, 6.106, 20.344], [2.88, 0.954, 23.533], [6.659, 0.956, 22.147], [1.238, 4.478, 19.63], [0.298, 9.703, 22.431], [5.549, 6.205, 22.435], [3.08, 8.168, 19.925], [9.862, 7.943, 19.581], [9.385, 0.96, 21.948], [1.413, 4.456, 22.146], [9.424, 9.707, 23.899], [9.422, 2.708, 23.9], [7.736, 7.167, 11.868], [9.426, 6.205, 23.906], [2.818, 9.636, 16.06], [9.759, 6.313, 15.652], [1.184, 0.865, 19.367], [6.4, 7.967, 19.303], [6.663, 4.456, 22.145], [0.448, 2.6, 20.302], [5.294, 2.855, 20.317], [4.377, 8.031, 18.5], [4.134, 0.955, 21.95], [6.985, 6.205, 23.964], [4.175, 9.706, 23.908], [1.365, 8.035, 19.049], [4.868, 9.368, 16.528], [8.13, 0.956, 23.532], [0.081, 9.866, 20.351], [4.175, 6.203, 23.904], [8.134, 7.954, 23.535], [1.418, 7.954, 22.145], [2.881, 4.453, 23.535], [6.982, 2.707, 23.962], [6.665, 7.954, 22.146], [5.545, 2.706, 22.434], [6.984, 9.704, 23.961], [9.114, 10.282, 16.508], [6.947, 1.22, 19.314], [5.546, 9.704, 22.435], [0.004, 4.431, 18.172], [5.484, 9.575, 20.353], [0.295, 2.706, 22.432], [8.514, 1.48, 15.774], [8.132, 4.456, 23.534], [1.409, 0.954, 22.144], [8.544, 0.468, 20.019], [0.297, 6.206, 22.435], [8.06, 9.095, 19.947], [4.848, 5.689, 15.931], [4.14, 7.961, 21.953], [4.172, 2.705, 23.903], [6.732, 9.007, 10.52], [6.869, 5.966, 16.061], [5.324, 10.34, 14.94], [4.91, 4.317, 14.311], [9.653, 8.503, 17.68], [8.278, 4.606, 19.688], [3.631, 9.319, 13.101], [2.919, 5.149, 16.17], [1.605, 7.236, 16.591], [6.665, 8.676, 17.452], [0.331, 10.038, 15.598], [3.633, 2.703, 16.504], [6.766, 1.5, 14.05], [1.597, 1.052, 17.449], [10.19, 3.589, 15.804], [9.69, 7.701, 13.407]]}, "structure_after_r2SCAN": {"cell_angstrom": [10.5, 10.5, 29.0], "elements": "O Si O Si O O O Si Si Si Si O O O O O O O Si O O O O O O O O Si Si O O O Si Si Si Si O O O O O Si O Si Si O O Si O O O Si Si Si O O Si O O O O O O O O O O Si Si O O Si O O O O Hf O Hf O Hf O O O O O O O Hf O O O O Hf O Hf Hf Hf Hf Hf O O O O O O O O Hf Hf O O O O O O O O Hf Hf O O Hf O Hf O O Hf O Hf O Hf O O Hf O Hf O Hf Hf O Hf O O Ba O O O O Sr Ba O Ba O O Ba Sr O Ba Ba", "tags": "1110001101110111100011001101110100101100111100011110000000010000010000011221121111111212211212212211222212111121112221121222222221121121221211221111111111111111", "positions_angstrom": [[8.54, 4.708, 11.761], [4.714, 4.193, 12.646], [6.09, 2.356, 9.643], [8.991, 2.382, 6.139], [5.299, 9.043, 7.038], [9.316, 6.219, 5.053], [8.336, 1.802, 12.437], [5.006, 1.758, 10.796], [4.609, 7.704, 7.621], [2.104, 5.094, 11.0], [1.211, 0.114, 15.591], [3.448, 1.881, 10.262], [9.418, 9.768, 7.4], [10.044, 2.89, 10.621], [7.122, 5.607, 9.715], [2.467, 6.625, 10.568], [4.256, 5.354, 9.323], [3.86, 3.095, 7.926], [1.38, 1.75, 6.498], [6.755, 5.609, 5.045], [3.258, 4.623, 12.029], [4.528, 7.895, 9.186], [10.026, 8.776, 5.052], [5.055, 3.831, 5.786], [5.975, 5.007, 12.073], [8.39, 1.092, 9.83], [8.08, 2.36, 7.493], [4.074, 6.732, 10.26], [9.834, 4.471, 10.833], [10.222, 8.734, 9.686], [10.437, 7.407, 7.251], [5.351, 0.311, 11.367], [5.292, 5.45, 5.719], [2.692, 6.386, 6.07], [2.676, 0.908, 9.211], [8.342, 5.941, 8.679], [4.85, 7.264, 11.516], [9.664, 5.365, 9.457], [0.071, 2.704, 6.411], [8.96, 0.892, 5.434], [2.019, 4.203, 9.619], [9.224, 1.568, 11.175], [0.626, 5.054, 11.654], [0.629, 9.598, 10.794], [9.948, 10.167, 5.902], [8.339, 5.241, 7.238], [8.464, 3.611, 5.22], [7.325, 1.668, 8.793], [10.208, 0.298, 11.356], [1.094, 8.708, 12.004], [5.022, 2.682, 12.135], [4.161, 2.634, 6.404], [5.199, 0.071, 7.553], [8.218, 5.172, 5.619], [0.951, 0.298, 5.9], [2.693, 2.35, 5.732], [10.4, 7.28, 5.62], [2.547, 5.174, 7.163], [3.906, 0.121, 8.531], [1.864, 10.271, 9.987], [8.208, 7.57, 8.519], [5.4, 6.366, 7.086], [3.919, 6.022, 5.036], [6.625, 0.3, 8.261], [1.715, 1.569, 8.061], [1.348, 1.456, 14.732], [4.995, 1.237, 6.427], [9.597, 8.398, 8.25], [3.162, 4.442, 8.491], [3.12, 7.67, 6.964], [1.366, 6.71, 5.218], [7.259, 5.671, 11.387], [4.011, 7.404, 15.265], [1.156, 9.362, 23.647], [1.157, 5.864, 23.652], [2.283, 3.029, 18.757], [3.825, 4.285, 19.344], [1.154, 2.362, 23.648], [7.814, 7.009, 16.305], [7.611, 6.496, 18.505], [4.362, 0.571, 19.38], [2.262, 5.611, 19.558], [4.099, 0.31, 17.496], [5.14, 5.888, 19.976], [4.633, 4.446, 17.57], [3.561, 4.114, 21.638], [7.849, 8.66, 15.085], [8.811, 4.12, 21.637], [2.307, 7.613, 23.223], [2.298, 9.966, 19.527], [9.125, 0.462, 18.166], [8.814, 7.612, 21.638], [-0.545, 5.771, 20.025], [2.303, 0.612, 23.22], [6.082, 0.615, 21.834], [0.661, 4.15, 19.296], [-0.279, 9.362, 22.118], [4.972, 5.864, 22.122], [2.558, 7.808, 19.622], [9.33, 7.621, 19.295], [8.808, 0.619, 21.635], [0.836, 4.114, 21.833], [8.847, 9.366, 23.586], [8.845, 2.367, 23.588], [7.688, 7.135, 11.824], [8.849, 5.864, 23.594], [2.407, 9.514, 15.549], [9.353, 6.163, 15.371], [0.627, 0.517, 19.068], [5.873, 7.64, 19.004], [6.086, 4.115, 21.832], [-0.08, 2.276, 19.986], [4.71, 2.514, 20.014], [3.813, 7.682, 18.14], [3.557, 0.614, 21.638], [6.408, 5.864, 23.651], [3.598, 9.365, 23.596], [0.835, 7.718, 18.752], [4.424, 9.174, 16.272], [7.553, 0.614, 23.22], [-0.484, 9.531, 20.045], [3.598, 5.862, 23.591], [7.557, 7.613, 23.222], [0.841, 7.613, 21.832], [2.304, 4.112, 23.222], [6.405, 2.366, 23.649], [6.088, 7.612, 21.834], [4.968, 2.365, 22.122], [6.407, 9.363, 23.648], [8.701, 10.061, 16.243], [6.374, 0.875, 19.01], [4.969, 9.363, 22.123], [-0.54, 4.101, 17.823], [4.897, 9.218, 20.031], [-0.282, 2.364, 22.119], [8.149, 1.282, 15.551], [7.555, 4.114, 23.221], [0.832, 0.613, 21.831], [7.971, 0.144, 19.723], [-0.28, 5.865, 22.122], [7.5, 8.775, 19.67], [4.43, 5.527, 15.782], [3.563, 7.62, 21.641], [3.595, 2.364, 23.59], [6.742, 8.966, 10.488], [6.452, 5.693, 15.877], [5.021, 10.186, 14.756], [4.677, 4.146, 14.24], [9.148, 8.277, 17.407], [7.682, 4.272, 19.273], [3.528, 9.017, 12.968], [2.512, 4.964, 15.875], [1.21, 7.054, 16.308], [6.142, 8.399, 17.178], [-0.126, 9.74, 15.228], [3.184, 2.47, 16.204], [6.51, 1.297, 13.828], [1.07, 0.648, 17.158], [9.789, 3.333, 15.335], [9.591, 7.724, 13.354]]}, "run_times": ["melt and quench of 2 cells with the learned potential PET-MAD, 64 runs (160 atoms): 3,698 to 8,943 s each on 4 vCPUs (AMD EPYC, Intel Xeon).", "r²SCAN relaxation, 128 runs (160 atoms): 133 to 767 s each on 16 vCPUs (AMD EPYC, Intel Xeon).", "HSE06 single point, 4 runs (160 atoms): 456 to 1,087 s each on 16 vCPUs (AMD EPYC, Intel Xeon)."]}